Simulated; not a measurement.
{"formula": "Cr2TiTe4", "space_group": "C2/m", "property": "magnetocrystalline anisotropy and orbital moments", "method": {"name": "r²SCAN with spin–orbit coupling, in the projected form, by second variation, summed by tetrahedra, without the spins' canting", "program": "dft", "known_error": "On 20 ferromagnetic metals in our tests, given their measured structures and orders, it had the measured easy direction for 16 and the anisotropy constant within a factor of two for 10, but another order can reverse its sign. r²SCAN has no unique form for spins that can tilt. On 60 random magnets with small cells, in the DFT code but with smearing, older PAW data and coarser k-meshes, the spin–orbit part in its multicollinear form, which we trust less, differed from the projected form's by a median of 21%, and had the other sign for 6."}, "notes": ["The anisotropy field is 2K/M, the magnetic hardness is √(K/μ₀M²), and the bound on the energy product is for a coercivity as large as that field.", "The anisotropy is for 0 K, and includes the dipolar energy. We haven't tested the orbital moments against measurements.", "An element's sites are numbered as they come in the structure.", "The remaining notes are on the crystal's structure and ground state.", "r²SCAN+rVV10 can give a metal moments that are too large, or that the real one lacks, and can choose the wrong order."], "values": {"anisotropy_constant_MJ_per_m3": 0.64, "anisotropy_energy_meV_per_magnetic_atom": 0.23, "easy_axis": "[1 0 0.73]", "hard_axis": "[0.07 0 1]", "direction_is_clear_of_the_k_point_error": true, "anisotropy_field_T": 3.0, "magnetic_hardness_parameter": 1.67, "bound_on_the_energy_product_kJ_per_m3": 57, "spin_magnetisation_T": 0.53, "orbital_moments_μB": {"spins along [1 0 0.73]": {"Cr": 0.02, "Ti": -0.046, "Te1": 0.025, "Te2": 0.017}, "spins along b": {"Cr": 0.022, "Ti": -0.023, "Te1": 0.023, "Te2": 0.021}}}, "structure": {"cell": {"a": 14.369, "b": 3.937, "c": 7.021, "beta": 118.48}, "sites": [["Cr", "4i", 0.2595, 0, 0.2762], ["Ti", "2a", 0, 0, 0], ["Te", "4i", 0.1235, 0, 0.4499], ["Te", "4i", 0.3666, 0, 0.0312]], "relaxed_in": "r²SCAN+rVV10", "starting_structure": "a calculated one from the Materials Project"}, "ground_state": {"method": "r²SCAN+rVV10", "program": "dft", "energy_above_hull_meV_per_atom": 0, "magnetic_order": "ferromagnetic"}, "notes_on_the_results": {"notes": ["Spin–orbit coupling is added to the collinear state by second variation. In r²SCAN the spin moments within atomic spheres are Cr 3.38, Ti 1.18, Te1 −0.18, Te2 −0.13 μB. The magnetic atoms are taken to be those of Cr and Ti.", "The easiest direction is [1 0 0.73]. Spins along b cost 0.231 meV per magnetic atom more, and along [0.07 0 1], the hardest, 0.272. The barrier between the first two is K = 0.64 MJ/m³, to within about 0.04 from the k-points and how they are summed.", "In meV per magnetic atom, the energy along b less that along [1 0 0.73] is made of +0.257 from spin–orbit coupling in second variation with smearing, −0.012 from removing the smearing and −0.013 from the dipolar fields between the atoms (without a sample's shape). Half the change in each element's spin–orbit energy is Cr +0.024, Ti +0.023, Te +0.247. That splits what two elements cause together equally between them, and would add up to the first part if second order were exact.", "Orbital moments are means over a site's atoms, projected on orthogonalised (Löwdin) atomic orbitals, in second variation, and positive where parallel to the atom's spin.", "The dipolar part is summed over the spin density of the run without spin–orbit coupling. It leaves out each atom's field on itself, taking an atom to be all the points that lie nearest to it.", "In its projected form, r²SCAN sees the spin density only along the direction that is being tested, so a tilt of the spins away from that direction has no exchange field. Symmetry lets the spins cant when they lie along some of these directions. The projected form leaves out the energy of that canting, which can exceed the whole anisotropy, and reverse its sign.", "The finest k-mesh has 1,920 points. The directions' energies are summed on it by tetrahedra, which have no smearing but converge more slowly with the k-mesh. The density, the spin and orbital moments and the elements' shares have a Gaussian smearing of 0.1 eV. The PAW data and the cutoff, of 528 eV, are the defaults of the DFT code.", "The remaining notes are on the crystal's structure and ground state.", "An estimate puts this formula's other structure higher. It rests on a stored DFT result in the DFT code's r²SCAN, shifted by a fit to the scale of the DFT code's r²SCAN+rVV10. Only the shift depends on a structure that a learned potential relaxed."]}, "run_times": {"this_property": ["r²SCAN single point (7 atoms, 240 k-points, spin-polarised): 21 s on 8 vCPUs (Intel Xeon).", "NumPy and SciPy, dipolar sum over the spin density: 3 s on 8 vCPUs (Intel Xeon).", "r²SCAN single point with force-theorem magnetic anisotropy, continued from the converged state (7 atoms, 240 k-points, 1,920-point k-mesh for the non-self-consistent bands, spin-polarised): 3.2 min on 8 vCPUs (Intel Xeon).", "Together these used 29 vCPU-minutes."]}}